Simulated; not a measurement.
{"series": "Core levels of the products of the adsorption of the compounds MMe3 on Si(100)-(2×1), with one Cl on each dimer atom", "what_changes": "the central atom M", "about": "These values are gathered from the members' own records, and the series may have further members that aren't given here. A pair of members is compared in the methods that have both. The methods disagree on it if two put it in opposite orders, each by more than any stated margin, and it's otherwise too close to tell if one is within that margin. Signs are counted likewise. A percentage is null where the mean size is within the margin. Agreement between methods doesn't show that they're right.", "quantities": [{"quantity": "shift of the named atom's line from the free molecule's, in eV", "methods_and_checks": ["Plane-wave PAW DFT in VASP 6.6.1, as the difference of total energies with and without a core hole, corrected on a surface for the hole's periodic images. Each functional takes the same structure, which r²SCAN+rVV10 in our DFT code relaxed, mostly from a learned potential's proposal. Each element's binding energies are tied to one measured line, so the functionals' agreement on their size shows little, and it's their changes between members that test them. The runs have a frozen core, and on our test molecules r²SCAN's 2p shifts of Al, Si, P and S were on average 6 to 7% larger than all-electron PySCF's, by up to 0.6 eV, and some metals' were off by as large a share or more. A small shift whose initial- and final-state parts nearly cancel can be off by a larger one. A member with unlike atoms of an element gives the sort that its note names. Unless the quantity names an element, that atom can be of another element from one member to the next, as the one that binds comes first. Outside metals each face has its own zero, its vacuum level, so a change of binding energy between faces includes that of their potentials, and spectra wouldn't show it as it stands. Members can differ in their site and coverage, and their own records have the known errors."], "members": [{"member": "AlMe3", "note": "2p3/2 of Al in C2H6Al, bonded to 2 C, and to Cl of the surface; counted from free AlMe3's Al bonded to 3 C; its sort is unchecked against measurements", "r²SCAN": -0.02, "HSE06": 0.03, "PBEsol": -0.14}, {"member": "GaMe3", "note": "2p3/2 of Ga in C2H6Ga, bonded to 2 C, and to Cl of the surface; counted from free GaMe3's Ga bonded to 3 C; its sort is unchecked against measurements", "r²SCAN": 0.04, "HSE06": 0.09, "PBEsol": -0.07}, {"member": "InMe3", "note": "3d5/2 of In in C2H6In, bonded to 2 C, and to Cl of the surface; counted from free InMe3's In bonded to 3 C; its sort is unchecked against measurements", "r²SCAN": -0.09, "HSE06": -0.06, "PBEsol": -0.19}], "agreement": {"margin": 0.1, "all methods": {"on_each_member's_sign": {"agree": 0, "disagree": 0, "too_close_to_tell": 3}, "on_each_pair's_order": {"agree": 1, "disagree": 0, "too_close_to_tell": 2}}, "HSE06 against r²SCAN": {"on_each_member's_sign": {"agree": 0, "disagree": 0, "too_close_to_tell": 3}, "on_each_pair's_order": {"agree": 1, "disagree": 0, "too_close_to_tell": 2}, "mean_difference": 0.0433, "mean_absolute_difference_as_percent_of_the_mean_size": null, "mean_absolute_difference_in_changes_between_members_as_percent_of_their_mean_size": null}, "PBEsol against r²SCAN": {"on_each_member's_sign": {"agree": 0, "disagree": 0, "too_close_to_tell": 3}, "on_each_pair's_order": {"agree": 1, "disagree": 0, "too_close_to_tell": 2}, "mean_difference": -0.11, "mean_absolute_difference_as_percent_of_the_mean_size": null, "mean_absolute_difference_in_changes_between_members_as_percent_of_their_mean_size": null}}}, {"quantity": "C 1s binding energy from the clean face's vacuum level, in eV", "methods_and_checks": ["Plane-wave PAW DFT in VASP 6.6.1, as the difference of total energies with and without a core hole, corrected on a surface for the hole's periodic images. Each functional takes the same structure, which r²SCAN+rVV10 in our DFT code relaxed, mostly from a learned potential's proposal. Each element's binding energies are tied to one measured line, so the functionals' agreement on their size shows little, and it's their changes between members that test them. The runs have a frozen core, and on our test molecules r²SCAN's 2p shifts of Al, Si, P and S were on average 6 to 7% larger than all-electron PySCF's, by up to 0.6 eV, and some metals' were off by as large a share or more. A small shift whose initial- and final-state parts nearly cancel can be off by a larger one. A member with unlike atoms of an element gives the sort that its note names. Unless the quantity names an element, that atom can be of another element from one member to the next, as the one that binds comes first. Outside metals each face has its own zero, its vacuum level, so a change of binding energy between faces includes that of their potentials, and spectra wouldn't show it as it stands. Members can differ in their site and coverage, and their own records have the known errors."], "members": [{"member": "AlMe3", "note": "1s of C in CH3, bonded to 3 H, and to Si of the surface; its sort is unchecked against measurements", "r²SCAN": 289.4, "HSE06": 289.46, "PBEsol": 289.36}, {"member": "GaMe3", "note": "1s of C in CH3, bonded to 3 H, and to Si of the surface; its sort is unchecked against measurements", "r²SCAN": 289.32, "HSE06": 289.38, "PBEsol": 289.28}, {"member": "InMe3", "note": "1s of C in CH3, bonded to 3 H, and to Si of the surface; its sort is unchecked against measurements", "r²SCAN": 289.41, "HSE06": 289.47, "PBEsol": 289.36}], "agreement": {"margin": 0.1, "all methods": {"on_each_member's_sign": {"agree": 3, "disagree": 0}, "on_each_pair's_order": {"agree": 0, "disagree": 0, "too_close_to_tell": 3}}, "HSE06 against r²SCAN": {"on_each_member's_sign": {"agree": 3, "disagree": 0}, "on_each_pair's_order": {"agree": 0, "disagree": 0, "too_close_to_tell": 3}, "mean_difference": 0.06, "mean_absolute_difference_as_percent_of_the_mean_size": 0.0, "mean_absolute_difference_in_changes_between_members_as_percent_of_their_mean_size": null}, "PBEsol against r²SCAN": {"on_each_member's_sign": {"agree": 3, "disagree": 0}, "on_each_pair's_order": {"agree": 0, "disagree": 0, "too_close_to_tell": 3}, "mean_difference": -0.0433, "mean_absolute_difference_as_percent_of_the_mean_size": 0.0, "mean_absolute_difference_in_changes_between_members_as_percent_of_their_mean_size": null}}}, {"quantity": "shift from the substrate's own line, of a surface atom that the species has changed, in eV", "methods_and_checks": ["Plane-wave PAW DFT in VASP 6.6.1, as the difference of total energies with and without a core hole, corrected on a surface for the hole's periodic images. Each functional takes the same structure, which r²SCAN+rVV10 in our DFT code relaxed, mostly from a learned potential's proposal. Each element's binding energies are tied to one measured line, so the functionals' agreement on their size shows little, and it's their changes between members that test them. The runs have a frozen core, and on our test molecules r²SCAN's 2p shifts of Al, Si, P and S were on average 6 to 7% larger than all-electron PySCF's, by up to 0.6 eV, and some metals' were off by as large a share or more. A small shift whose initial- and final-state parts nearly cancel can be off by a larger one. A member with unlike atoms of an element gives the sort that its note names. Unless the quantity names an element, that atom can be of another element from one member to the next, as the one that binds comes first. Outside metals each face has its own zero, its vacuum level, so a change of binding energy between faces includes that of their potentials, and spectra wouldn't show it as it stands. Members can differ in their site and coverage, and their own records have the known errors."], "members": [{"member": "AlMe3", "note": "2p3/2 of surface Si bonded to 3 Si, and to C of the species; its sort is unchecked against measurements", "r²SCAN": 0.21, "HSE06": 0.2, "PBEsol": 0.17}, {"member": "GaMe3", "note": "2p3/2 of surface Si bonded to 3 Si, and to C of the species; its sort is unchecked against measurements", "r²SCAN": 0.18, "HSE06": 0.17, "PBEsol": 0.14}, {"member": "InMe3", "note": "2p3/2 of surface Si bonded to 3 Si, and to C of the species; its sort is unchecked against measurements", "r²SCAN": 0.2, "HSE06": 0.2, "PBEsol": 0.17}], "agreement": {"margin": 0.1, "all methods": {"on_each_member's_sign": {"agree": 3, "disagree": 0}, "on_each_pair's_order": {"agree": 0, "disagree": 0, "too_close_to_tell": 3}}, "HSE06 against r²SCAN": {"on_each_member's_sign": {"agree": 3, "disagree": 0}, "on_each_pair's_order": {"agree": 0, "disagree": 0, "too_close_to_tell": 3}, "mean_difference": -0.00667, "mean_absolute_difference_as_percent_of_the_mean_size": 3.4, "mean_absolute_difference_in_changes_between_members_as_percent_of_their_mean_size": null}, "PBEsol against r²SCAN": {"on_each_member's_sign": {"agree": 3, "disagree": 0}, "on_each_pair's_order": {"agree": 0, "disagree": 0, "too_close_to_tell": 3}, "mean_difference": -0.0367, "mean_absolute_difference_as_percent_of_the_mean_size": 18.6, "mean_absolute_difference_in_changes_between_members_as_percent_of_their_mean_size": null}}}]}